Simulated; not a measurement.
{"formula": "MgIr2Zn", "space_group": "C2/m", "property": "relaxed structure and formation energy", "method": {"name": "r²SCAN", "program": "dft", "known_error": "On alloys and other crystals with few anions or none in our tests, it missed measured formation enthalpies by 0.05 eV per atom and volumes by 1.5% on average. Its competing phases and elements may have used any of our builds. Put on one zero, their energies agreed within 0.13 meV per atom in nine of ten, but about one magnetic run in fifty ended in another state."}, "notes": ["A learned potential took the relaxation's first steps, and DFT finished it. No distortion of lower symmetry was looked for, except any that an order of spins or orbitals brings, so the crystal may be unstable against one.", "The values with spin–orbit coupling rest on a further run, with no atom moved. All the others leave it out.", "The hull is built from a list of measured and predicted phases of these elements, in the same method. Most of those were relaxed by a learned potential and then loosely by DFT, which in a few left the potential's cell as it was.", "In our tests the cohesive energies of 22 transition metals missed by 0.4 eV per atom on average, and a compound carries its elements' errors in proportion.", "The states at the Fermi level are averaged over about 0.1 eV.", "The formation energy is relative to hcp Mg, fcc Ir and hcp Zn."], "values": {"formation_energy_eV_per_atom": -0.255, "energy_above_hull_meV_per_atom": 92, "cohesive_energy_eV_per_atom": 4.61, "band_gap_eV": 0.0, "states_at_fermi_level_per_eV_per_atom": 0.36, "unenhanced_sommerfeld_coefficient_mJ_per_K2_per_mol_of_atoms": 0.85, "density_g_per_cm3": 13.61, "volume_Å3_per_atom": 14.47, "magnetic_order": "none", "formation_energy_with_spin_orbit_eV_per_atom": -0.25, "band_gap_with_spin_orbit_eV": 0.0, "states_at_fermi_level_with_spin_orbit_per_eV_per_atom": 0.43, "dimensions_of_bonding": 3, "is_polar": false, "nearest_neighbours_Å": {"Ir–Zn": 2.62, "Mg–Ir": 2.68}, "neighbours": {"Mg": "6 Ir (2 at 2.68 and 4 at 2.71 Å), 4 Zn at 2.81 Å and 2 Mg at 2.81 Å [cuboctahedron]", "Ir": "3 Zn (2 at 2.62 and 1 at 2.66 Å), 3 Mg (1 at 2.68 and 2 at 2.71 Å) and 6 Ir (2 at 2.70, 2 at 2.81 and 2 at 2.92 Å) [cuboctahedron]", "Zn": "6 Ir (4 at 2.62 and 2 at 2.66 Å), 4 Mg at 2.81 Å and 2 Zn at 2.81 Å [cuboctahedron]"}, "lowest_mixture_of_other_formulas": [{"formula": "Mg2Ir3", "space_group": "C2/m", "share_of_atoms": 0.602, "formation_energy_eV_per_atom": -0.377, "structure_is_from": "the Materials Project"}, {"formula": "Ir4Zn9", "space_group": "I4/mmm", "share_of_atoms": 0.361, "formation_energy_eV_per_atom": -0.305, "structure_is_from": "our own calculations"}, {"formula": "MgIr3", "space_group": "Imm2", "share_of_atoms": 0.037, "formation_energy_eV_per_atom": -0.28, "structure_is_by_analogy": true}], "energy_above_that_mixture_meV_per_atom": 92}, "structure": {"cell": {"a": 8.621, "b": 2.814, "c": 4.862, "beta": 101.18}, "sites": [["Mg", "2a", 0, 0, 0], ["Ir", "4i", 0.2459, 0, 0.736], ["Zn", "2d", 0, 0.5, 0.5]], "relaxed_in": "r²SCAN", "before_relaxation": {"source": "a calculated one from the Alexandria database", "space_group": "C2/m", "cell": {"a": 8.769, "b": 2.844, "c": 4.862, "beta": 101.6}, "sites": [["Mg", "2a", 0, 0, 0], ["Ir", "4i", 0.2458, 0, 0.7408], ["Zn", "2d", 0, 0.5, 0.5]]}}, "notes_on_the_results": {"notes": ["Another structure of this formula, one built by analogy with a form of MgRh₂Zn, in space group Fm-3m, lies 31 meV per atom above the crystal.", "No lower state came from starting with parallel spins."]}, "run_times": {"relaxation_and_ground_state": ["The learned potential PET-MAD, first guess at the structure, which DFT may not use (4 atoms): 13 s on 4 vCPUs (Intel Xeon).", "r²SCAN single point, 4 runs (4 atoms): from 13 s to 21 s (both of those: 588 k-points, spin-polarised, light settings) on 4 vCPUs (Intel Xeon), summing to 65 s.", "r²SCAN relaxation, 2 runs (4 atoms, 6 steps): 9 s (756 k-points) and 28 s (3,960 k-points) on 16 vCPUs.", "r²SCAN single point with band energies (4 atoms, 784 k-points, bands at 1,038 k-points): 8 s on 16 vCPUs (AMD EPYC).", "r²SCAN single point with density of states (4 atoms, 2,400 k-points): 21 s on 16 vCPUs (Intel Xeon).", "r²SCAN+SOC single point with density of states (4 atoms, 2,400 k-points): 34 s on 16 vCPUs (AMD EPYC).", "Together these used 32 vCPU-minutes."]}}